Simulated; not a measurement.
{"film": "amorphous In–Ga oxide (In:Ga = 1:1)", "atoms_in_a_cell": {"In": 36, "Ga": 36, "O": 108}, "method": "Plane-wave PAW calculations in our DFT code, on periodic amorphous cells of about 72 metal atoms, which a learned potential quenched and r²SCAN relaxed. The other methods are single points there, and the nuclei are at rest. DD-PBE0 has 1/ε∞ of exact exchange, and HISS is a double range-separated hybrid. DD-RSH-CAM has Thomas and Fermi's range here, counting the d shells, which isn't fitted to ε(q) as the published method's is. In the gaps that share is 0.275 and that range 1.28 Å⁻¹, while for ε∞ DD-PBE0's share is 1.11 over r²SCAN's ε∞ of the cell. The structures are from the one k-point (¼, ¼, ¼), and the levels and masses from a 2×2×2 mesh that includes Γ. Permittivities are by perturbation theory, with the field on a shifted 2×2×2 mesh. The middle of the smooth cutoff is at 540 eV, or 510 in the hybrids and 570 in TASK, and the ageing's trials were at 330.", "film's_making": "The film is modelled by 8 cubic, periodic and stoichiometric cells of 180 atoms, with no surface and no hydrogen of their own. A learned potential cooled each from a melt, at 10 K/ps from 1,900 to 700 K, at no pressure. r²SCAN relaxed the cells to zero pressure, though a cube keeps a shear stress of about 1 GPa, and aged them: it put a vacancy (neutral, and +2) or a proton at each O, or a hydride beside each metal atom, relaxed, undid that and relaxed again, and kept any form that was over 0.04 eV lower with no O–O or metal–metal bond. A wider search can still find lower ones. A sputtered or ALD film isn't made so, and its structure may differ.", "definitions": "The gap is from the highest filled level to the lowest empty one. The former is a localised tail state, so it isn't a Tauc gap. An edge's zero is the electrostatic potential within 0.5 Å of the O nuclei, less the free atom's, as a mean. It depends on the PAW datasets, so only changes between films in one method mean anything. Those aren't band offsets, since the zero moves with O's neighbours, as a core level does. The mass is the mean of three at the conduction band's minimum, with no carriers. The ions' part is harmonic and at fixed strain, and one soft mode can raise it greatly, so a film's is its cells' median. A metal atom is bonded to each O within 2.65 Å for In, 2.4 for Ga and 2.5 for Zn. The number of atoms that a state is spread over is the inverse of the sum of their shares' squares. Bragg strength is the mean of the three largest |⟨exp(ik·r)⟩|², and crystal-like atoms are counted by Steinhardt's q₆, each for the more ordered of the cations and the anions. A cell that passed 0.35 or 25% was dropped.", "known_errors": "In one cell of InGaZnO₄, Γ alone gave gaps within 0.05 eV (1.1%) of this mesh's in r²SCAN, TASK, HSE06, PBE0, DD-RSH-CAM and G₀W₀, and finer meshes raised r²SCAN's ε∞ by 0.4%. G₀W₀'s gap there, at Γ, was 21% wider from HSE06 than from r²SCAN. Before any ageing, eight cells of InGaZnO₄ that were three times as large had mean gaps at Γ 11 ± 4% narrower in r²SCAN and 7 ± 2% in HSE06 than eight of this size (with standard errors). So the gap isn't converged in size, probably since a larger cell holds a deeper tail state. In r²SCAN those cells were 1.3 ± 0.8% denser, and their mean bonds 0.1 to 0.2% longer. For ten cells drawn at random across the films, r²SCAN in VASP (at 600 eV, with its own PAW datasets) gave gaps at Γ 1.2 to 2.7% narrower than our DFT code's, and pressures of 0.8 to 1.1 GPa, which our DFT code's stiffnesses turn into 0.8 to 1.2% more volume. With harder datasets, at 750 eV and Γ alone, one of them had −0.6 GPa.", "lab_check": "Against measured films, r²SCAN's densities of InGaZnO₄, In₂O₃ and Ga₂O₃ were 2.3% off and the peaks of six bond lengths 0.9% (root mean squares), within our bars of 5 and 2%. Ten measured gaps, of eight compositions from In:Ga:Zn 1:0:1 to Ga₂O₃, were compared with the nearest of ours. On average HSE06's were 21% too narrow, which misses our bar of 15%, r²SCAN's 56%, TASK's 25% and those of G₀W₀ on r²SCAN 6%, while HISS's were 8% too wide, DD-PBE0's 9% and DD-RSH-CAM's 34%. A measured gap is an extrapolated onset, which leaves out the tail states that set these. HSE06's changes with composition were off by 18% of the measured changes (0.14 eV), within our bar of 50%. With no bar set, for InGaZnO₄ and Ga₂O₃ the root of DD-PBE0's ε∞ was 3 to 5% under the refractive index at 620 to 980 nm, and that ε∞ with the ions' part was 1 and 10% over the static permittivity. The masses and edges weren't checked.", "network_in_r²SCAN": {"percent_of_atoms_by_their_number_of_bonds": {"In": {"4": 2, "5": 45, "6": 51, "7": 2}, "Ga": {"4": 60, "5": 37, "6": 3}, "O": {"2": 0, "3": 67, "4": 32, "5": 0}}, "bonds'_quartiles_Å": {"In–O": [2.102, 2.157, 2.229], "Ga–O": [1.844, 1.876, 1.929]}, "percent_of_linked_polyhedra_that_share": {"a corner": 78, "an edge": 21, "a face": 1}, "radius_of_a_cell's_widest_void_to_the_nuclei_Å": 2.5, "Bragg_strength": 0.16, "percent_of_crystal-like_atoms": 1, "mean_Bader_charges_e": {"In": 1.96, "Ga": 1.95, "O": -1.3}}, "edge_states_in_HSE06": {"highest_filled": {"atoms_that_it_is_spread_over": 9, "percent_on": {"In": 3, "Ga": 2, "O": 95}}, "lowest_empty": {"atoms_that_it_is_spread_over": 158, "percent_on": {"In": 30, "Ga": 17, "O": 53}}}, "warnings_on_these_values": ["permittivities: soft_polar_mode (in 8 of 8 cells)"], "values": {"gap, in eV": {"mean": {"r²SCAN": 1.61, "TASK": 2.63, "HSE06": 2.66, "HISS": 3.63, "DD-PBE0": 3.6, "DD-RSH-CAM": 4.32, "G₀W₀ on r²SCAN": 3.05}, "standard_deviation_over_cells": {"r²SCAN": 0.14, "TASK": 0.16, "HSE06": 0.13, "HISS": 0.12, "DD-PBE0": 0.13, "DD-RSH-CAM": 0.12, "G₀W₀ on r²SCAN": 0.16}}, "valence edge against a reference at the O atoms, in eV": {"mean": {"r²SCAN": -10.37, "TASK": -10.91, "HSE06": -11.12, "HISS": -12.18, "DD-PBE0": -11.72, "DD-RSH-CAM": -12.46}, "standard_deviation_over_cells": {"r²SCAN": 0.15, "TASK": 0.16, "HSE06": 0.14, "HISS": 0.13, "DD-PBE0": 0.13, "DD-RSH-CAM": 0.12}}, "conduction edge against a reference at the O atoms, in eV": {"mean": {"r²SCAN": -8.76, "TASK": -8.28, "HSE06": -8.47, "HISS": -8.55, "DD-PBE0": -8.12, "DD-RSH-CAM": -8.14}, "standard_deviation_over_cells": {"r²SCAN": 0.02, "TASK": 0.03, "HSE06": 0.02, "HISS": 0.02, "DD-PBE0": 0.02, "DD-RSH-CAM": 0.02}}, "electron's effective mass, in m₀": {"mean": {"r²SCAN": 0.237, "TASK": 0.29, "HSE06": 0.257}, "standard_deviation_over_cells": {"r²SCAN": 0.004, "TASK": 0.005, "HSE06": 0.004}}, "optical permittivity ε∞": {"mean": {"r²SCAN": 3.98, "DD-PBE0": 3.63}, "standard_deviation_over_cells": {"r²SCAN": 0.04, "DD-PBE0": 0.04}}, "ions' part of the static permittivity": {"median": {"r²SCAN": 9.3}, "standard_deviation_over_cells": {"r²SCAN": 0.5}}, "density, in g/cm³": {"mean": {"r²SCAN": 6.02}, "standard_deviation_over_cells": {"r²SCAN": 0.07}}, "mean In–O bond, in Å": {"mean": {"r²SCAN": 2.178}, "standard_deviation_over_cells": {"r²SCAN": 0.008}}, "mean Ga–O bond, in Å": {"mean": {"r²SCAN": 1.901}, "standard_deviation_over_cells": {"r²SCAN": 0.012}}, "mean number of bonds of In": {"mean": {"r²SCAN": 5.52}, "standard_deviation_over_cells": {"r²SCAN": 0.1}}, "mean number of bonds of Ga": {"mean": {"r²SCAN": 4.44}, "standard_deviation_over_cells": {"r²SCAN": 0.11}}, "mean number of bonds of O": {"mean": {"r²SCAN": 3.32}, "standard_deviation_over_cells": {"r²SCAN": 0.05}}}, "ageing_in_r²SCAN": {"trials": 3692, "of_which_lowered_the_cell": 11, "lower_forms_taken": 8, "each_cell's_fall_in_energy_eV": [0.37, 0.0, 0.09, 0.0, 0.0, 0.0, 0.25, 0.06], "like_trials_afterwards_at_random_sites": 192, "falls_of_over_0.04_eV_in_those": []}, "note_on_the_runs": "A run of the ageing, or of its test, holds dozens to hundreds of relaxations, of which only the longest gives the steps and atoms below. A figure in a warning there is one run's.", "run_times": ["anneals by molecular dynamics, and relaxations with a learned potential, and not DFT, 7 runs (180 atoms): 117 to 1,114 s each on one shared H100.", "r²SCAN relaxation of the atoms and the volume, in our DFT code, 9 runs (180 atoms): 9 to 15 s each on one H200.", "r²SCAN relaxations that age the cell, in our DFT code, 17 runs (179 to 181 atoms): 120 to 1,220 s each on one H200.", "r²SCAN relaxation of the atoms and the volume, in our DFT code, 4 runs (180 atoms): 40 to 47 s each on 16 vCPUs (AMD EPYC).", "permittivities by perturbation theory, in r²SCAN and then DD-PBE0, in our DFT code, 8 runs (180 atoms): 192 to 209 s each on one H200.", "single points in r²SCAN, TASK, HSE06, HISS, DD-PBE0, DD-RSH-CAM, with the search for lower states, in our DFT code, 8 runs (180 atoms): 203 to 236 s each on one H200.", "G₀W₀ on r²SCAN, in our DFT code, 8 runs (180 atoms): 41 to 47 s each on one H200.", "effective masses by perturbation theory, in r²SCAN, TASK and HSE06, in our DFT code, 8 runs (180 atoms): 23 to 28 s each on one H200.", "r²SCAN relaxations that test the cell's ageing, in our DFT code, 8 runs (179 atoms): 83 to 106 s each on one H200."]}